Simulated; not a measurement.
{"formula": "Pd3Au2In8", "space_group": "Cmmm", "property": "Bader charges", "method": {"name": "r²SCAN, with Bader's analysis of the density", "program": "our DFT code", "known_error": "In our tests on over 100 crystals, our DFT code's and VASP's mean charges of an element differed by 0.01 e in the median, and by about 0.3 e at most, in perchlorates, where our DFT code's match a calculation with all the electrons."}, "notes": ["Sites are numbered by element in the order of the structure's list, and are given only where an element's atoms differ by 0.05 e or more.", "A Bader charge is not an oxidation state: in a salt it's usually smaller, and in an alloy it also counts how the atoms share the space.", "Our own script averages the atoms' charges, and gives any maximum of the density on a bond between two like atoms of a non-metal or metalloid to those atoms.", "Electrons between the atoms, as in an electride, count as an atom's unless the density has a maximum there.", "The values leave out spin–orbit coupling."], "values": {"mean_charges_e": {"Pd": -0.73, "Au": -1.07, "In": 0.54}, "charges_of_unlike_sites_e": {"Pd1": -0.49, "Pd2": -0.85}, "mean_basin_volumes_Å3": {"Pd": 20.3, "Au": 25.4, "In": 20.6}}, "structure": {"cell": {"a": 9.179, "b": 13.165, "c": 4.577}, "sites": [["Pd", "2a", 0, 0, 0], ["Pd", "4h", 0.2469, 0, 0.5], ["Au", "4i", 0, 0.2535, 0], ["In", "4j", 0, 0.1277, 0.5], ["In", "4j", 0, 0.382, 0.5], ["In", "8p", 0.246, 0.3771, 0]], "relaxed_in": "r²SCAN", "starting_structure": "a calculated one from the Alexandria database"}, "ground_state": {"method": "r²SCAN", "program": "our DFT code", "energy_above_hull_meV_per_atom": 38, "magnetic_order": "none"}, "run_times": {"this_property": ["Our DFT code, r²SCAN single point with Bader charges (13 atoms, 324 k-points): 17 s on 16 vCPUs (AMD EPYC)."]}}